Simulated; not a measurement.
{"material": "NaNbO₃/LaGaO₃ on NaNbO₃(001)", "family": "junctions of perovskite oxides", "design": {"substrate": "NaNbO3", "face": "001", "first": "NaNbO3", "second": "LaGaO3"}, "junction": "NaNbO₃/LaGaO₃ on NaNbO₃(001)", "structure": "perovskite", "substrate": "NaNbO₃", "face": "(001)", "method": {"program": "dft", "version": "0.2.0 for most permittivities and relaxations of superlattices", "settings": "PAW at 520 eV. Each layer is relaxed in r²SCAN as a strained bulk crystal. Its band edges are those of a dielectric-dependent hybrid, which is PBE0 with its share of exact exchange set once to the inverse of the layer's electronic permittivity in r²SCAN. r²SCAN adds the shifts from a finer k-mesh and from spin–orbit coupling. The potentials at the atoms of an r²SCAN superlattice line up the two layers, whose middles are held while the interfaces relax, and the barriers are the mean of its two interfaces'."}, "check_against_measurements": {"summary": "The barrier for holes was compared with five measured junctions (Schafranek et al., 2011; Treske et al., 2015; Baniecki et al., 2017; Kim et al., 2019; Hoffmann et al., 2026), which are too few for a verdict. Two of the five are photoemission values that their authors think 0.3 and 0.4 eV too small, and two more junctions were left out since laboratories disagree. Its mean error was 0.58 eV in a value, more than the measured values' mean size of 0.34 eV, and 0.43 eV in a change between two junctions, which beats predicting no change (0.73 eV) only through one of the five. Two barriers calculated as 1.1 eV were measured as 0.16 and 0.30 eV, and one calculated as −0.54 eV as 0.15 eV. HSE06, which hadn't been chosen beforehand, did better on the same five, with 0.37 eV in a value and 0.16 eV in a change. The barrier for electrons did worse than predicting no change, with a mean error of 1.2 eV on six junctions, whose values were derived from valence offsets and gaps, or from tunnelling fits that their authors call underestimates (Kim et al., 2017 and 2019; Cho et al., 2021). Alloys and the gaps are unchecked.", "properties": {"barrier for holes": {"bar": "missed, with too few cases, an error in a change of 0.43 eV, against a bar of 0.35 and 0.73 for predicting no change, and an error in a value of 0.58 eV, against a bar of 0.17", "least_change_taken_as_resolved": "0.75 eV"}}, "failed": {"barrier for electrons": "an error in a change of 0.83 eV, against a bar of 0.13 and 0.27 for predicting no change"}}, "warnings": "An alloy is one small ordered cell, the interfaces are undoped, and the atoms don't vibrate. Whether a layer could be grown, or would relax its strain, separate or take another structure, is untested. Each bulk layer keeps a centre of inversion, so a ferroelectric is calculated unpolarised. The superlattice's free planes can polarise. In five junctions with a titanate, barring their moves in the plane changed the r²SCAN line-up by up to 0.05 eV. Relaxed in the DFT code's r²SCAN, eleven alloys' lattice constants lay from 0.1% below to 0.8% above the interpolated ones, so an alloy's strains can be out by that much. Two B cations in equal amounts are in rock-salt order, whose gap may be far from a random alloy's. The layers share an AO plane at one interface and a BO₂ plane at the other, and the barriers are the mean of the two. Those planes leave no charge even where the cations' valences differ, so any electron gas is left out.", "definitions": "The barrier for electrons is the second layer's conduction edge less the first's, and that for holes is the first's valence edge less the second's. Of the four methods, the last is the result, and the only one that the check against measurements speaks of. The substrate only sets the lattice in the plane. Strain is positive under tension, against a lattice that in an alloy is interpolated linearly between calculated ones.", "barriers_from_the_first_layer_into_the_second_eV": {"r²SCAN": {"electrons": 2.258, "holes": -0.297}, "HSE06": {"electrons": 2.324, "holes": -0.237}, "dielectric-dependent hybrid": {"electrons": 2.354, "holes": -0.03}, "that hybrid with spin–orbit coupling": {"electrons": 2.377, "holes": -0.033}}, "calculated_alignment": "between straddling and staggered, as one barrier is under 0.1 eV", "layers": [{"material": "NaNbO₃", "is_an_ordered_model_of_an_alloy": false, "strains_along_the_cell_vectors_in_the_plane_percent": [0.0, 0.0], "principal_strains_in_the_plane_percent": [0.0, 0.0], "strain_along_the_growth_percent": 0.15, "mean_bonds_A": {"Nb–O": 1.984}, "mean_B_O_B_angles_degrees": {"in the plane": 156.2, "across the plane": 157.5}, "electronic_permittivity_r2scan": 5.57, "share_of_exact_exchange": 0.18, "orbitals_of_the_edges_r2scan": {"valence": {"O 2p": 0.995}, "conduction": {"O 2p": 0.02, "Nb 4d": 0.98}}, "gap_eV": {"r²SCAN": 2.491, "HSE06": 3.401, "dielectric-dependent hybrid": 3.551, "that hybrid with spin–orbit coupling": 3.531}, "structure_before_relaxing_A": {"symbols": ["O", "O", "O", "O", "O", "O", "O", "O", "O", "O", "O", "O", "Nb", "Nb", "Nb", "Nb", "Na", "Na", "Na", "Na"], "cell": [[5.492, 0.0, 0.0], [0.0, 5.492, 0.0], [0.0, 0.0, 7.767]], "positions": [[1.2357, 1.5103, -0.194172], [3.9817, 1.2357, 0.194172], [1.5103, 4.2563, -0.194172], [4.2563, 3.9817, 0.194172], [0.274605, 0.0, 1.94175], [2.471395, 2.746, 1.94175], [1.2357, 1.5103, 4.077672], [3.9817, 1.2357, 3.689328], [1.5103, 4.2563, 4.077672], [4.2563, 3.9817, 3.689328], [-0.274605, 0.0, 5.82525], [3.020605, 2.746, 5.82525], [0.0, 0.0, 0.0], [2.746, 2.746, 0.0], [0.0, 0.0, 3.8835], [2.746, 2.746, 3.8835], [2.746, 0.0, 1.94175], [0.0, 2.746, 1.94175], [2.746, 0.0, 5.82525], [0.0, 2.746, 5.82525]]}, "structure_after_relaxing_A": {"symbols": ["O", "O", "O", "O", "O", "O", "O", "O", "O", "O", "O", "O", "Nb", "Nb", "Nb", "Nb", "Na", "Na", "Na", "Na"], "cell": [[5.492, 0.0, 0.0], [0.0, 5.492, 0.0], [0.0, 0.0, 7.778423]], "positions": [[1.157296, 1.586219, 7.504039], [3.903296, 1.159781, 0.274384], [1.588704, 4.332219, 7.504039], [4.334704, 3.905781, 0.274384], [0.378825, 0.0788, 1.944606], [2.367175, 2.8248, 1.944606], [1.157296, 1.586219, 4.163596], [3.903296, 1.159781, 3.614827], [1.588704, 4.332219, 4.163596], [4.334704, 3.905781, 3.614827], [5.113175, -0.0788, 5.833817], [3.124825, 2.6672, 5.833817], [0.0, 0.0, 0.0], [2.746, 2.746, 0.0], [0.0, 0.0, 3.889212], [2.746, 2.746, 3.889212], [2.76363, -0.13795, 1.944606], [-0.01763, 2.60805, 1.944606], [2.72837, 0.13795, 5.833817], [0.01763, 2.88395, 5.833817]]}}, {"material": "LaGaO₃", "is_an_ordered_model_of_an_alloy": false, "strains_along_the_cell_vectors_in_the_plane_percent": [-0.31, -0.31], "principal_strains_in_the_plane_percent": [-0.31, -0.31], "strain_along_the_growth_percent": 0.27, "mean_bonds_A": {"Ga–O": 1.978}, "mean_B_O_B_angles_degrees": {"in the plane": 159.8, "across the plane": 158.2}, "electronic_permittivity_r2scan": 4.63, "share_of_exact_exchange": 0.216, "orbitals_of_the_edges_r2scan": {"valence": {"O 2p": 0.931, "La 5p": 0.015, "La 5d": 0.042, "La 4f": 0.008}, "conduction": {"O 2s": 0.253, "O 2p": 0.09, "Ga 4s": 0.515, "La 5s": 0.014, "La 6s": 0.073, "La 5d": 0.045, "La 4f": 0.009}}, "gap_eV": {"r²SCAN": 4.453, "HSE06": 5.488, "dielectric-dependent hybrid": 5.875, "that hybrid with spin–orbit coupling": 5.875}, "structure_before_relaxing_A": {"symbols": ["O", "O", "O", "O", "O", "O", "O", "O", "O", "O", "O", "O", "Ga", "Ga", "Ga", "Ga", "La", "La", "La", "La"], "cell": [[5.492, 0.0, 0.0], [0.0, 5.492, 0.0], [0.0, 0.0, 7.804459]], "positions": [[1.2357, 1.5103, -0.195134], [3.9817, 1.2357, 0.195134], [1.5103, 4.2563, -0.195134], [4.2563, 3.9817, 0.195134], [0.274568, 0.0, 1.951115], [2.471432, 2.746, 1.951115], [1.2357, 1.5103, 4.097364], [3.9817, 1.2357, 3.707095], [1.5103, 4.2563, 4.097364], [4.2563, 3.9817, 3.707095], [-0.274568, 0.0, 5.853344], [3.020568, 2.746, 5.853344], [0.0, 0.0, 0.0], [2.746, 2.746, 0.0], [0.0, 0.0, 3.90223], [2.746, 2.746, 3.90223], [2.746, 0.0, 1.951115], [0.0, 2.746, 1.951115], [2.746, 0.0, 5.853344], [0.0, 2.746, 5.853344]]}, "structure_after_relaxing_A": {"symbols": ["O", "O", "O", "O", "O", "O", "O", "O", "O", "O", "O", "O", "Ga", "Ga", "Ga", "Ga", "La", "La", "La", "La"], "cell": [[5.492, 0.0, 0.0], [0.0, 5.492, 0.0], [0.0, 0.0, 7.811033]], "positions": [[1.237476, 1.511528, 7.525459], [3.983476, 1.234472, 0.285573], [1.508524, 4.257528, 7.525459], [4.254524, 3.980472, 0.285573], [0.373045, 0.046467, 1.952758], [2.372955, 2.792467, 1.952758], [1.237476, 1.511528, 4.19109], [3.983476, 1.234472, 3.619943], [1.508524, 4.257528, 4.19109], [4.254524, 3.980472, 3.619943], [5.118955, -0.046467, 5.858275], [3.119045, 2.699533, 5.858275], [0.0, 0.0, 0.0], [2.746, 2.746, 0.0], [0.0, 0.0, 3.905516], [2.746, 2.746, 3.905516], [2.777202, -0.116043, 1.952758], [-0.031202, 2.629957, 1.952758], [2.714798, 0.116043, 5.858275], [0.031202, 2.862043, 5.858275]]}}], "superlattice": {"thicknesses_A": {"LaGaO₃": 21.5, "NaNbO₃": 25.3}, "atoms_held": [1, 3, 6, 8, 11, 14, 17, 20, 23, 26, 29, 31, 34, 36, 39, 42, 45, 48, 51, 53, 56, 59, 63, 66, 70, 73, 76, 79, 82, 85, 89, 92, 95, 98, 102, 105, 108, 111, 115, 118], "structure_before_relaxing_A": {"symbols": ["O", "O", "O", "O", "O", "O", "O", "O", "O", "O", "O", "O", "O", "O", "O", "O", "O", "O", "O", "O", "O", "O", "O", "O", "O", "O", "O", "O", "O", "O", "O", "O", "O", "Ga", "Ga", "Ga", "Ga", "Ga", "Ga", "Ga", "Ga", "Ga", "Ga", "Ga", "La", "La", "La", "La", "La", "La", "La", "La", "La", "La", "La", "O", "O", "O", "O", "O", "O", "O", "O", "O", "O", "O", "O", "O", "O", "O", "O", "O", "O", "O", "O", "O", "O", "O", "O", "O", "O", "O", "O", "O", "O", "O", "O", "O", "O", "O", "O", "O", "O", "O", "Nb", "Nb", "Nb", "Nb", "Nb", "Nb", "Nb", "Nb", "Nb", "Nb", "Nb", "Nb", "Nb", "Na", "Na", "Na", "Na", "Na", "Na", "Na", "Na", "Na", "Na", "Na", "Na", "Na"], "cell": [[5.492, 0.0, 0.0], [0.0, 5.492, 0.0], [0.0, 0.0, 46.760216]], "positions": [[1.237476, 1.511528, 46.474642], [1.237476, 1.511528, 7.525459], [1.237476, 1.511528, 15.336492], [3.983476, 1.234472, 8.096606], [3.983476, 1.234472, 15.907639], [1.508524, 4.257528, 46.474642], [1.508524, 4.257528, 7.525459], [1.508524, 4.257528, 15.336492], [4.254524, 3.980472, 8.096606], [4.254524, 3.980472, 15.907639], [0.373045, 0.046467, 1.952758], [0.373045, 0.046467, 9.763791], [0.373045, 0.046467, 17.574824], [2.372955, 2.792467, 1.952758], [2.372955, 2.792467, 9.763791], [2.372955, 2.792467, 17.574824], [1.237476, 1.511528, 4.19109], [1.237476, 1.511528, 12.002123], [1.237476, 1.511528, 19.813156], [3.983476, 1.234472, 3.619943], [3.983476, 1.234472, 11.430976], [3.983476, 1.234472, 19.242009], [1.508524, 4.257528, 4.19109], [1.508524, 4.257528, 12.002123], [1.508524, 4.257528, 19.813156], [4.254524, 3.980472, 3.619943], [4.254524, 3.980472, 11.430976], [4.254524, 3.980472, 19.242009], [5.118955, 5.445533, 5.858275], [5.118955, 5.445533, 13.669308], [3.119045, 2.699533, 5.858275], [3.119045, 2.699533, 13.669308], [3.119045, 2.699533, 21.480341], [0.0, 0.0, 0.0], [0.0, 0.0, 7.811033], [0.0, 0.0, 15.622066], [2.746, 2.746, 7.811033], [2.746, 2.746, 15.622066], [0.0, 0.0, 3.905516], [0.0, 0.0, 11.716549], [0.0, 0.0, 19.527582], [2.746, 2.746, 3.905516], [2.746, 2.746, 11.716549], [2.746, 2.746, 19.527582], [2.777202, 5.375957, 1.952758], [2.777202, 5.375957, 9.763791], [2.777202, 5.375957, 17.574824], [5.460798, 2.629957, 1.952758], [5.460798, 2.629957, 9.763791], [5.460798, 2.629957, 17.574824], [2.714798, 0.116043, 5.858275], [2.714798, 0.116043, 13.669308], [0.031202, 2.862043, 5.858275], [0.031202, 2.862043, 13.669308], [0.031202, 2.862043, 21.480341], [1.157296, 1.586219, 23.150562], [1.157296, 1.586219, 30.928985], [1.157296, 1.586219, 38.707408], [3.903296, 1.159781, 23.69933], [3.903296, 1.159781, 31.477753], [3.903296, 1.159781, 39.256176], [3.903296, 1.159781, 0.274384], [1.588704, 4.332219, 23.150562], [1.588704, 4.332219, 30.928985], [1.588704, 4.332219, 38.707408], [4.334704, 3.905781, 23.69933], [4.334704, 3.905781, 31.477753], [4.334704, 3.905781, 39.256176], [4.334704, 3.905781, 0.274384], [0.378825, 0.0788, 25.369552], [0.378825, 0.0788, 33.147975], [0.378825, 0.0788, 40.926398], [2.367175, 2.8248, 25.369552], [2.367175, 2.8248, 33.147975], [2.367175, 2.8248, 40.926398], [1.157296, 1.586219, 27.588542], [1.157296, 1.586219, 35.366965], [1.157296, 1.586219, 43.145388], [3.903296, 1.159781, 27.039773], [3.903296, 1.159781, 34.818196], [3.903296, 1.159781, 42.596619], [1.588704, 4.332219, 27.588542], [1.588704, 4.332219, 35.366965], [1.588704, 4.332219, 43.145388], [4.334704, 3.905781, 27.039773], [4.334704, 3.905781, 34.818196], [4.334704, 3.905781, 42.596619], [5.113175, 5.4132, 21.48034], [5.113175, 5.4132, 29.258763], [5.113175, 5.4132, 37.037186], [5.113175, 5.4132, 44.815609], [3.124825, 2.6672, 29.258763], [3.124825, 2.6672, 37.037186], [3.124825, 2.6672, 44.815609], [-0.0, -0.0, 23.424946], [-0.0, -0.0, 31.203369], [-0.0, -0.0, 38.981792], [2.746, 2.746, 23.424946], [2.746, 2.746, 31.203369], [2.746, 2.746, 38.981792], [2.746, 2.746, -0.0], [-0.0, -0.0, 27.314158], [-0.0, -0.0, 35.092581], [-0.0, -0.0, 42.871004], [2.746, 2.746, 27.314158], [2.746, 2.746, 35.092581], [2.746, 2.746, 42.871004], [2.76363, 5.35405, 25.369552], [2.76363, 5.35405, 33.147975], [2.76363, 5.35405, 40.926398], [5.47437, 2.60805, 25.369552], [5.47437, 2.60805, 33.147975], [5.47437, 2.60805, 40.926398], [2.72837, 0.13795, 21.48034], [2.72837, 0.13795, 29.258763], [2.72837, 0.13795, 37.037186], [2.72837, 0.13795, 44.815609], [0.01763, 2.88395, 29.258763], [0.01763, 2.88395, 37.037186], [0.01763, 2.88395, 44.815609]]}, "structure_after_relaxing_A": {"symbols": ["O", "O", "O", "O", "O", "O", "O", "O", "O", "O", "O", "O", "O", "O", "O", "O", "O", "O", "O", "O", "O", "O", "O", "O", "O", "O", "O", "O", "O", "O", "O", "O", "O", "Ga", "Ga", "Ga", "Ga", "Ga", "Ga", "Ga", "Ga", "Ga", "Ga", "Ga", "La", "La", "La", "La", "La", "La", "La", "La", "La", "La", "La", "O", "O", "O", "O", "O", "O", "O", "O", "O", "O", "O", "O", "O", "O", "O", "O", "O", "O", "O", "O", "O", "O", "O", "O", "O", "O", "O", "O", "O", "O", "O", "O", "O", "O", "O", "O", "O", "O", "O", "Nb", "Nb", "Nb", "Nb", "Nb", "Nb", "Nb", "Nb", "Nb", "Nb", "Nb", "Nb", "Nb", "Na", "Na", "Na", "Na", "Na", "Na", "Na", "Na", "Na", "Na", "Na", "Na", "Na"], "cell": [[5.492, 0.0, 0.0], [0.0, 5.492, 0.0], [0.0, 0.0, 46.760216]], "positions": [[1.232829, 1.530679, 46.561466], [1.237476, 1.511528, 7.525459], [1.218494, 1.529776, 15.348284], [3.983476, 1.234472, 8.096606], [3.965643, 1.215786, 15.909874], [1.530117, 4.283553, 46.568878], [1.508524, 4.257528, 7.525459], [1.518044, 4.267555, 15.326693], [4.254524, 3.980472, 8.096606], [4.264695, 3.969802, 15.884067], [0.367728, 0.05378, 1.96034], [0.373045, 0.046467, 9.763791], [0.36415, -0.00969, 17.55598], [2.386867, 2.784645, 1.967039], [2.372955, 2.792467, 9.763791], [2.401531, 2.800984, 17.558227], [1.247264, 1.508047, 4.196431], [1.237476, 1.511528, 12.002123], [1.317029, 1.403763, 19.709022], [3.993335, 1.257829, 3.639105], [3.983476, 1.234472, 11.430976], [4.123079, 1.353331, 19.227583], [1.497426, 4.252178, 4.194075], [1.508524, 4.257528, 12.002123], [1.371744, 4.09786, 19.776494], [4.236023, 3.999449, 3.63472], [4.254524, 3.980472, 11.430976], [4.17779, 4.039027, 19.289374], [5.119376, 5.448583, 5.860847], [5.118955, 5.445533, 13.669308], [3.117744, 2.705545, 5.86697], [3.119045, 2.699533, 13.669308], [3.049518, 2.613991, 21.530339], [-0.02221, 0.000408, -0.055704], [0.0, 0.0, 7.811033], [-0.003379, -0.00043, 15.619768], [2.746, 2.746, 7.811033], [2.751956, 2.752383, 15.619633], [-0.003145, 0.004592, 3.908302], [0.0, 0.0, 11.716549], [0.016366, -0.021472, 19.507435], [2.745382, 2.754315, 3.928543], [2.746, 2.746, 11.716549], [2.737767, 2.713745, 19.508183], [2.758429, 5.404045, 1.984237], [2.777202, 5.375957, 9.763791], [2.778017, 5.407334, 17.621359], [5.459172, 2.639725, 1.985355], [5.460798, 2.629957, 9.763791], [5.484065, 2.665781, 17.543199], [2.716199, 0.114037, 5.869097], [2.714798, 0.116043, 13.669308], [0.029168, 2.860771, 5.869643], [0.031202, 2.862043, 13.669308], [0.019456, 2.742729, 21.231992], [1.048831, 1.658588, 23.232036], [1.157296, 1.586219, 30.928985], [1.13226, 1.626375, 38.694606], [3.83101, 1.0989, 23.773904], [3.903296, 1.159781, 31.477753], [3.879131, 1.178204, 39.263208], [4.008139, 1.285409, 0.362092], [1.567791, 4.328469, 23.09123], [1.588704, 4.332219, 30.928985], [1.607087, 4.3669, 38.700186], [4.375067, 3.823527, 23.621754], [4.334704, 3.905781, 31.477753], [4.330926, 3.914035, 39.270733], [4.223591, 4.017278, 0.366047], [0.381152, 0.047591, 25.372891], [0.378825, 0.0788, 33.147975], [0.380288, 0.108528, 40.917793], [2.381171, 2.891806, 25.38075], [2.367175, 2.8248, 33.147975], [2.327094, 2.84553, 40.913565], [1.157549, 1.600402, 27.571292], [1.157296, 1.586219, 35.366965], [1.171779, 1.590635, 43.160053], [3.90249, 1.140422, 27.028348], [3.903296, 1.159781, 34.818196], [3.902637, 1.167033, 42.57216], [1.63219, 4.365246, 27.612157], [1.588704, 4.332219, 35.366965], [1.613827, 4.348281, 43.141392], [4.381115, 3.861509, 27.053368], [4.334704, 3.905781, 34.818196], [4.352703, 3.883146, 42.568322], [5.125341, 5.531172, 21.526667], [5.120393, 5.421493, 29.254984], [5.113175, 5.4132, 37.037186], [5.105759, 5.419521, 44.805402], [3.132463, 2.651153, 29.259545], [3.124825, 2.6672, 37.037186], [3.164511, 2.672759, 44.791583], [0.043459, -0.094005, 23.410687], [0.0, 0.0, 31.203369], [0.014186, -0.109247, 39.029441], [2.775227, 2.617611, 23.454557], [2.746, 2.746, 31.203369], [2.708839, 2.644696, 38.94471], [2.713162, 2.757799, -0.143338], [-0.121769, -0.033694, 27.290962], [0.0, 0.0, 35.092581], [-0.134984, -0.03891, 42.927697], [2.627192, 2.770371, 27.349916], [2.746, 2.746, 35.092581], [2.614571, 2.754503, 42.802821], [2.715584, 5.310362, 25.422876], [2.76363, 5.35405, 33.147975], [2.732747, 5.325342, 40.910168], [5.455113, 2.53996, 25.386607], [5.47437, 2.60805, 33.147975], [5.396547, 2.517948, 40.9109], [2.753177, -0.006666, 21.192311], [2.697374, 0.164948, 29.285102], [2.72837, 0.13795, 37.037186], [2.646856, 0.135134, 44.813272], [-0.022141, 2.864335, 29.273641], [0.01763, 2.88395, 37.037186], [-0.008897, 2.851153, 44.815695]]}}, "run_times": ["r²SCAN relaxation of a strained layer in the DFT code, 4 runs (20 atoms): 21 to 59 s each on 16 vCPUs (AMD EPYC, Intel Xeon).", "r²SCAN bands and permittivity of a strained layer in the DFT code, 2 runs (20 atoms): 62 to 104 s each on 16 vCPUs (AMD EPYC, Intel Xeon).", "r²SCAN, HSE06, dielectric-dependent hybrid and spin–orbit levels of a strained layer in the DFT code, 2 runs (20 atoms): 107 to 163 s each on 16 vCPUs (AMD EPYC, Intel Xeon).", "r²SCAN relaxation of the superlattice (120 atoms): 395 s on 16 vCPUs (Intel Xeon)."]}